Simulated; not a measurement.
{"formula": "BaTiF6", "space_group": "R-3m", "property": "point defect", "of": {"defect": "Ta on Ti's site"}, "method": {"name": "r²SCAN supercell at one k-point, searched from several starting structures in PBEsol, relaxed in VASP, given its energies by single points in our DFT code, corrected for its size, and set against HSE06's band edges", "program": "VASP 6.6.1 for the supercells' structures, with our DFT code for their energies, our DFT code for the band edges and the permittivity, and pydefect 0.10.1 for the correction", "known_error": "Twenty donors' levels were 0.15 eV from measured ones on average, but the seven deeper than 0.1 eV were 0.4 off and the worst 1.4; formation energies were 0.5 eV off for Schottky and Frenkel pairs, nearly all in halides, and a like calculation of neutral oxygen vacancies was 0.8 eV off. All those tests but the oxygen vacancies' had VASP's energies for the supercells, and not our DFT code's. The cells weren't relaxed again in our DFT code, which would usually change the energies only slightly. A capture's relaxation and emission peak are more sensitive to that."}, "notes": ["Charges from +1 to −1 were calculated, in a supercell of 64 atoms whose images lie 9.8 Å apart. There, at one mean-value k-point, away from Γ, VASP relaxed nine defect structures with PBEsol, and then, with r²SCAN, the best at each charge that the defect held. A relaxation stops, often at its first step in the second functional, once it is predicted to gain under 4 meV more in the first or 8 meV in the second, and that gain is counted. One that runs out of steps may have up to 50 meV left. The size correction (after Kumagai and Oba) uses a static permittivity of 9.7 to 12.2 by axis.", "Spin–orbit coupling is left out, though it is strong in the 5d shell of Ta, so any level or spin that involves that shell is less sure.", "The remaining notes are on the crystal's structure and ground state.", "The gap of a halide in r²SCAN is typically 25 to 35% too narrow, by our tests."], "caution": "Some of these results are doubtful; see the notes after them.", "values": {"host_band_gap_eV": 6.71, "stable_charges": [1, 0], "further_charges_may_be_stable": true, "transition_levels": [{"charges": "+1/0", "above_valence_band_eV": 5.18, "below_conduction_band_eV": 1.53, "kind": "electron localised at the defect"}], "formation_energy_with_fermi_level_at_valence_band_top_eV": {"+1": -5.37, "0": -0.19}, "formation_energy_with_fermi_level_in_mid_gap_eV": -2.01, "growth_for_these_energies": {"favours_the_defect": "most", "chemical_potentials_from_elements_at_0_K_eV": {"Ta": -0.36, "Ti": -1.83}, "in_equilibrium_with": ["solid BaTaF₇ from the Materials Project", "solid BaTiF₅ from our own calculations"]}, "unpaired_electrons": {"+1": 0, "0": 1}, "capture_of_a_carrier": {"charge_before": 0, "captures": "hole", "zero_phonon_line_eV": 5.18, "relaxation_energy_eV": 1.34, "mean_phonon_energy_meV": 57, "huang_rhys_factor": 23.4, "classical_barrier_to_nonradiative_capture_eV": 2.74, "emission_peak_if_radiative_eV": 3.84, "emission_width_at_300_K_eV": 0.73}}, "structure": {"cell": {"a": 7.408, "c": 7.224}, "sites": [["Ba", "3a", 0, 0, 0], ["Ti", "3b", 0, 0, 0.5], ["F", "18h", 0.1163, 0.8837, 0.6562]], "relaxed_in": "r²SCAN", "starting_structure": "a calculated one from the Materials Project"}, "ground_state": {"method": "r²SCAN", "program": "our DFT code", "energy_above_hull_meV_per_atom": 0, "magnetic_order": "none"}, "notes_on_the_results": {"notes": ["Its formation energy is below zero at every Fermi level, so either the crystal takes up this defect in bulk, or a competing phase that would limit it isn't listed.", "Aligned by the mean electrostatic potential, HSE06's valence-band top lies 1.05 eV below r²SCAN's, and its conduction-band bottom 0.65 eV above r²SCAN's, whose gap is 5.01 eV with the supercell's settings. Unless it is said below, a deep level stays put while those edges move, so its depth changes by that edge's shift.", "The formation energies and levels are from single points in our DFT code with r²SCAN, at the same k-point, on the structures that VASP relaxed: the perfect cell's and the defect's at a charge of +1, and also as the trapped electron distorts it. The elements' energies are our DFT code's too, as the chemical potentials are. The structures, the spins, the orbitals that decide which states count and the relaxation that follows a capture are VASP's. So are r²SCAN's own gap and band edges above, and the energy by which the perfect crystal traps a carrier, which therefore compares only roughly with the energies here.", "At the level (+1/0) the electron is localised on a single Ti (one with 6 F neighbours). Its energy is taken from the orbital that it fills, in the distorted cell with that orbital empty, since r²SCAN would spread it out, and moves with the conduction-band bottom from r²SCAN to HSE06. It isn't known whether the defect can turn negative, since no starting structure put a second electron into the first one's distortion.", "At a charge of +1, it has 6 F at 1.91 Å, where Ti had 6 F at 1.87 Å. At a charge of 0 the defect has the localised electron. 89% of its orbital is on one Ti. The Ti's 6 bonds to F, of 1.88 Å, lengthen by between 0.05 and 0.11 Å.", "At a charge of 0 the defect can capture a hole from the valence-band top, which frees 5.18 eV. The atoms then move, by 2.6 amu^½ Å in mass-weighted distance, and give 1.34 eV to phonons, so the emission peaks at 3.84 eV. Of that relaxation, 0.50 eV is the correction for the cell's size, mostly for the ions' polarisation beyond it. The motion and its forces are only those within the cell. By the forces that set off that motion, the phonons' mean energy is 57 meV, and so the Huang–Rhys factor is 23. That makes the band 0.65 eV wide at half its height in the cold, and 0.73 eV at 300 K. The two states' parabolas cross 2.7 eV up, which is the classical barrier to capture without light. Any error in HSE06's gap passes into these energies. Stiff modes rule the phonons' mean energy, so the Huang–Rhys factor is a lower bound. This isn't the light of a transition within Ta's own d or f shells, which wasn't calculated. The hole is taken from its band's edge, though by this method it first traps itself in this crystal, by 1.45 eV, which would lower the zero-phonon line by as much. In our tests in GaN, this method's emission peaks were 0.15 to 0.9 eV too low.", "Where Ta has a partly filled d or f shell, its levels are less sure, since r²SCAN misplaces such a shell. At a charge of −1 the extra electrons spread widely from each of the search's usual starting structures that settled in PBEsol, whose conduction band lies too low. So three distorted starting structures were relaxed again at a k-point where that band lies 0.07 eV higher. None gave a settled structure with those electrons localised in the gap. A DX centre isn't ruled out.", "By this method an electron also traps itself in the perfect crystal, by 1.36 eV, so no more than the rest of its depth binds it to the defect.", "F₂ is taken as no richer than at 1000 K and 1 bar, and all else is at 0 K. With the Fermi level less than 5.37 eV above the valence-band top its energy is below zero, so it would form until it had pushed the Fermi level back.", "Only the nearest neighbours are listed, so longer bonds may be left out. HSE06 often makes so wide a gap too narrow, by a few tenths of an eV or, in the widest, by over 2 eV, so levels may lie further from one edge or both than is given, and one just inside the true gap may be missed. The edges' error also passes into the formation energies of charged states, and of those with a shallow or localised carrier."]}, "run_times": {"this_property": ["Our DFT code, r²SCAN single point, 4 runs: from 6 s (8 atoms, 100 k-points) to 18 s (64 atoms, 1 k-point, charged cell) on 4 vCPUs, summing to 57 s.", "Our DFT code, HSE06 single point with band energies (8 atoms, 54 k-points, bands at 1 k-point): 15 s on 16 vCPUs (AMD EPYC).", "Our DFT code, r²SCAN single point with band energies, 2 runs (8 atoms, 160 k-points): 6 s (bands at 4 k-points) and 10 s (bands at 18 k-points) on 4 vCPUs.", "Our DFT code, r²SCAN DFPT Γ-point phonons, permittivity and Born charges with their ground state (8 atoms, 100 k-points, further k-points of its own for the field's response): 16 s on 16 vCPUs (AMD EPYC).", "pydefect, finite-size charge corrections, 15 runs: 2 to 3 s each on 4 vCPUs (AMD EPYC), summing to 33 s.", "Its runs, timed or not, include those on the perfect crystal, and any on an element, but not those behind its hull of competing phases."]}}